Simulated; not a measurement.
{"formula": "NH4AgWS4", "space_group": "I-4", "property": "point defect", "of": {"defect": "N vacancy"}, "method": {"name": "r²SCAN+rVV10 supercell at one k-point, searched from several starting structures in PBEsol, corrected for its size, and set against HSE06's band edges", "program": "VASP 6.6.1, with our DFT code for the band edges and the permittivity, and pydefect 0.10.1 for the correction", "known_error": "Seven anion vacancies' levels were 0.6 eV from measured ones on average; formation energies were 0.5 eV off for Schottky and Frenkel pairs, nearly all in halides, and a like calculation of neutral oxygen vacancies was 0.8 eV off."}, "notes": ["The remaining notes are on the crystal's structure and ground state.", "r²SCAN+rVV10 puts Cu's and Ag's filled d levels too high, so such a compound's gap is typically 0.6 to 1.1 eV too narrow, and can close."], "caution": "Some of these results are doubtful; see the notes after them.", "structure": {"cell": {"a": 7.914, "c": 5.829}, "sites": [["Ag", "2a", 0, 0, 0], ["W", "2b", 0, 0, 0.5], ["N", "2c", 0, 0.5, 0.25], ["H", "8g", 0.0442, 0.4024, 0.3496], ["S", "8g", 0.1219, 0.7992, 0.7062]], "relaxed_in": "r²SCAN+rVV10", "starting_structure": "a calculated one from the Materials Project"}, "values": {"stable_charges": null, "transition_levels": null, "formation_energy_with_fermi_level_at_valence_band_top_eV": null, "formation_energy_with_fermi_level_in_mid_gap_eV": null}, "ground_state": {"method": "r²SCAN+rVV10", "program": "our DFT code", "energy_above_hull_meV_per_atom": 28, "magnetic_order": "none"}, "notes_on_the_results": {"notes": ["By its imaginary polar vibration the perfect crystal would distort at 0 K, and these numbers are for the undistorted form.", "Charges from +3 to +1 were calculated, in a supercell of 55 atoms whose images lie 9.8 Å apart. There, at one mean-value k-point, away from Γ, VASP relaxed four defect structures with PBEsol, and then, with r²SCAN+rVV10, the best at each charge that the defect held. A relaxation stops, often at its first step in the second functional, once it is predicted to gain under 4 meV more in the first or 8 meV in the second, and that gain is counted. One that runs out of steps may have up to 50 meV left. The size correction (after Kumagai and Oba) uses a static permittivity taken as 19 to 47 by axis. In our DFT code's perturbation theory with r²SCAN a polar vibration is imaginary, at 117i cm⁻¹, so the crystal has no static permittivity of its own, and that vibration is taken as real and very soft.", "The band edges are HSE06's, by our DFT code, 2.4 eV apart. Aligned by the mean electrostatic potential, HSE06's valence-band top lies 0.34 eV below r²SCAN+rVV10's, and its conduction-band bottom 0.30 eV above r²SCAN+rVV10's, whose gap is 1.80 eV with the supercell's settings. These values leave out spin–orbit coupling, which narrows the ground state's gap by 0.02 eV. Unless it is said below, a deep level stays put while those edges move, so its depth changes by that edge's shift.", "The defect's levels aren't settled, since at a charge of +3 and +1 the whole cell rearranged. Started from the same rearrangement, the perfect supercell gains nothing that matters in PBEsol, so the rearrangement is the defect's own, and reaches too far for this cell.", "These further numbers aren't settled. States at a charge of +3 and +1 aren't counted, since the whole cell rearranged. If they are counted, then by r²SCAN+rVV10's own states, at +3 and +1, (+3/+1) lies 0.52 eV above the valence-band top. The formation energy in mid-gap is then 2.43 eV, under the conditions of growth that favour the defect most."]}, "run_times": {"this_property": ["Our DFT code, r²SCAN single point, 2 runs (11 atoms): 10 s (45 k-points) and 24 s (256 k-points) on 4 vCPUs (AMD EPYC).", "Our DFT code, r²SCAN single point with band energies, 4 runs (11 atoms, 45 k-points): from 7 s (bands at 17 k-points) to 24 s (bands at 60 k-points) on 4 vCPUs (AMD EPYC), summing to 58 s.", "Our DFT code, HSE06 single point with band energies (11 atoms, 45 k-points, bands at 4 k-points): 41 s on 16 vCPUs (AMD EPYC).", "Our DFT code, r²SCAN single point with band energies (11 atoms, 5×5×5 k-mesh, bands at 4 k-points): 8 s on 4 vCPUs (AMD EPYC).", "Our DFT code, r²SCAN DFPT Γ-point phonons, permittivity and Born charges with their ground state (11 atoms, 96 k-points, further k-points of its own for the field's response): 21 s on 16 vCPUs (AMD EPYC).", "pydefect, finite-size charge corrections, 7 runs: 2 to 3 s each on 4 vCPUs (AMD EPYC), summing to 16 s.", "Its runs, timed or not, include those on the perfect crystal, and any on an element, but not those behind its hull of competing phases."]}}